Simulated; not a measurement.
{"material": "amorphous SiO₂/largely crystalline HfO₂ with an oxide layer of 50% Eu and 50% Rb", "family": "dipole layers between amorphous silica and largely crystalline hafnia", "design": {"dopant": "Eu", "codopant": "Rb", "share": 50}, "added_cations_1e14_per_cm2": {"Eu": 3.63, "Rb": 3.63}, "method": "Learned potentials made this structure. NEP89 quenched the two films, and PET-MAD relaxed them, and then, with every mass set to 25 u, melted the middle of the stack at 5000 K, held it at 3200 K for 4.5 ps, cooled it to 1400 K in 9 ps and then to 100 K, and relaxed it. r²SCAN in VASP at 420 eV (PAW, Γ point, dipole correction) then relaxed it for up to 12 steps, towards 0.12 eV/Å. Atoms tagged 0 stayed where the potentials put them, and those tagged 2 moved as one body. A threshold shift is the vacuum step of a blank, which is the same stack with a layer of HfO₂, less this stack's. The learned potential is poor for open 4f shells, so it melted Y in place of Eu, and only the DFT relaxation tells the two apart. There Eu is trivalent, with its 4f electrons held in the core, so their levels are left out of the gap. Our DFT code has no PAW file of Eu, Gd or Yb with 4f in the core, so VASP calculated these cells. The undoped ones are our DFT code's.", "check_against_measurements": "This method missed its check: for six elements, differences between mean shifts were 0.32 V off, where 0.25 was allowed and predicting no change gives 0.44. That supports a large change's direction, and not its size. The other quantities are unchecked. No measured shift was compared for Eu. No measured shift was compared for Rb.", "limits": "There is no silicon channel, gate metal or fixed charge, and the layer was put at the interface by hand. The potentials have no explicit long-range electrostatics. PET-MAD's energies favour large dipoles more than r²SCAN's do, so it probably exaggerates differences between layers. The slab's free faces can set its gap. The melt's height is fixed by an assumed volume for each oxide, which the added thickness mostly repeats.", "note": "This is one small glass. Its step scatters from glass to glass by 0.6 to 1.2 V, depending on the layer, so only the mean of many is a prediction. A state's shares are of its weight inside VASP's PAW spheres, and another division would give other shares.", "zero_of_the_shifts": "The blank only adds HfO₂ to HfO₂, which should shift nothing, yet its vacuum step lies 0.26 ± 0.05 V from that of the stack with no layer, for an unknown cause. So the zero of these shifts is unsure by about that much, and those from the blank were mostly more negative than the measured ones.", "threshold_shift_of_all_cells_V": {"mean": -1.35, "standard_error": 0.097, "cells": 124, "mean_from_the_stack_with_no_layer": -1.085}, "r2SCAN": {"vacuum_step_hafnia_less_silica_eV": -1.102, "slab_gap_eV": 3.66, "highest_filled_state_shares": {"O": 0.89, "Si": 0.0, "Hf": 0.06, "Eu": 0.06, "Rb": 0.0}, "lowest_empty_state_shares": {"O": 0.18, "Si": 0.0, "Hf": 0.13, "Eu": 0.63, "Rb": 0.05}, "threshold_shift_V": -0.25, "largest_force_left_eV_per_angstrom": 0.925, "dopants": {"Eu": {"effective_coordination_number": 5.13, "oxygen_bond_angstrom": 2.298, "share_of_its_oxygens_on_Si": 0.22, "share_of_its_oxygens_on_Hf": 0.78}, "Rb": {"effective_coordination_number": 5.99, "oxygen_bond_angstrom": 2.916, "share_of_its_oxygens_on_Si": 0.55, "share_of_its_oxygens_on_Hf": 0.45}}, "Si_O_Si_bridges": 47, "oxygens_on_one_Si": 3, "O_O_bonds": 0}, "structure_from_the_learned_potentials": {"cell_angstrom": [10.5, 10.5, 29.0], "elements": "O O O O Si O O Si O Si O Si O O O O O Si Si O O Si Si Si O Si O O O Si O O O Si Si O O O Si O Si O O Si O Si O O Si O O O O O Si O O O O O O Si O Si Si O O O Si O O Si O O Hf O O O O O Hf O Hf Hf O O O Hf Hf O Hf Hf O O Hf Hf O O O O O O O O O Hf O O Hf Hf O O O O O O O Hf O O O Hf Hf Hf O Hf Hf O O O Hf O O O Hf O O O Hf O Hf O Hf O Eu Rb Eu Eu O O O Rb O O O O Rb O Rb Eu", "tags": "1110101011001110101010100111111101010000011100000000000110011100111100011122121222121121222221111111221212212122121121211121112222122112211121221111111111111111", "positions_angstrom": [[2.126, 5.988, 12.047], [7.719, 8.403, 9.486], [10.188, 2.812, 12.372], [5.884, 2.443, 5.453], [0.632, 1.941, 11.451], [0.564, 1.267, 5.368], [6.153, 4.075, 9.704], [8.22, 1.629, 8.253], [8.69, 6.051, 9.431], [4.757, 4.874, 9.994], [4.979, 0.571, 7.218], [3.121, 4.092, 7.636], [6.435, 9.554, 11.6], [0.595, 9.44, 9.602], [5.901, 5.654, 17.93], [8.508, 2.124, 5.213], [9.025, 9.532, 11.424], [9.2, 8.319, 5.83], [1.528, 8.26, 8.956], [8.0, 7.351, 5.224], [5.725, 0.762, 9.932], [5.835, 0.018, 8.471], [7.674, 8.679, 11.076], [1.862, 1.843, 8.73], [3.276, 1.653, 5.584], [4.449, 7.742, 9.015], [8.304, 2.299, 9.735], [3.466, 4.86, 9.007], [10.117, 5.842, 11.634], [0.968, 6.727, 11.28], [7.932, 4.457, 11.442], [1.009, 6.876, 9.653], [7.012, 6.582, 7.501], [8.594, 5.875, 11.047], [3.934, 6.487, 6.123], [3.051, 8.401, 9.56], [9.583, 1.3, 7.45], [5.411, 6.386, 5.428], [4.66, 1.943, 6.403], [0.157, 7.94, 5.181], [6.974, 6.236, 5.9], [0.68, 0.355, 11.885], [3.216, 1.91, 9.613], [7.255, 3.207, 10.6], [1.915, 0.639, 7.639], [9.534, 1.0, 5.846], [1.792, 3.168, 7.768], [2.84, 7.321, 5.264], [8.152, 7.243, 8.461], [7.395, 0.229, 8.065], [2.162, 9.77, 5.378], [4.149, 7.168, 7.564], [7.429, 4.682, 5.582], [3.195, 5.057, 6.348], [1.643, 8.293, 5.761], [4.296, 1.259, 11.936], [4.999, 6.532, 10.039], [9.048, 9.944, 5.579], [7.467, 2.858, 7.495], [7.811, 7.16, 11.709], [4.235, 3.914, 11.251], [5.905, 0.713, 11.785], [4.41, 3.12, 7.492], [1.981, 0.748, 5.993], [3.536, 2.416, 11.12], [0.626, 1.883, 9.8], [5.43, 8.968, 8.721], [2.084, 2.639, 11.806], [7.337, 3.072, 5.887], [9.196, 7.953, 7.433], [1.437, 8.235, 7.358], [0.116, 9.535, 11.155], [4.61, 0.412, 18.93], [0.485, 8.566, 20.173], [2.335, 0.474, 23.391], [0.582, 6.873, 23.815], [7.785, 5.657, 19.785], [2.338, 9.721, 21.807], [5.903, 8.491, 17.885], [5.836, 9.728, 21.803], [9.334, 0.476, 23.389], [5.835, 7.201, 22.004], [9.231, 9.569, 19.576], [5.835, 0.478, 23.388], [7.571, 8.357, 20.143], [2.115, 0.364, 14.758], [5.835, 1.951, 21.998], [0.565, 2.161, 18.101], [7.586, 8.315, 22.287], [7.586, 4.433, 23.76], [5.835, 5.728, 23.392], [0.586, 3.061, 22.289], [4.086, 4.432, 23.764], [9.276, 3.304, 18.107], [2.27, 9.556, 16.338], [0.584, 6.496, 16.34], [2.422, 5.965, 16.543], [2.422, 3.277, 18.013], [0.613, 3.263, 20.007], [4.307, 1.788, 16.215], [0.585, 4.431, 23.76], [9.336, 7.196, 21.994], [2.064, 0.786, 17.506], [7.588, 6.875, 23.814], [4.074, 8.945, 15.773], [7.586, 3.065, 22.286], [2.335, 7.194, 22.001], [0.018, 5.507, 14.792], [4.084, 8.313, 22.291], [9.563, 4.79, 19.51], [7.585, 9.683, 23.762], [0.584, 9.68, 23.758], [9.622, 5.914, 17.727], [2.335, 1.944, 22.0], [2.484, 8.324, 17.975], [4.081, 8.407, 20.232], [4.083, 6.874, 23.819], [6.096, 4.479, 19.59], [9.336, 1.947, 22.0], [0.909, 5.882, 19.711], [4.164, 3.367, 20.051], [2.376, 4.463, 19.692], [4.085, 3.064, 22.289], [2.324, 2.108, 15.574], [5.993, 2.943, 18.19], [4.163, 2.104, 18.227], [2.335, 5.724, 23.393], [5.834, 4.479, 21.805], [4.084, 1.624, 23.815], [4.086, 9.682, 23.764], [7.791, 1.831, 18.4], [7.584, 1.625, 23.813], [9.333, 9.724, 21.804], [9.087, 8.71, 17.879], [5.764, 9.477, 19.624], [9.336, 4.474, 21.803], [0.585, 1.622, 23.818], [2.638, 3.521, 14.33], [2.226, 7.647, 19.748], [9.761, 0.828, 18.728], [9.335, 5.727, 23.386], [7.594, 3.166, 20.138], [0.586, 8.31, 22.286], [2.337, 4.473, 21.808], [4.216, 6.972, 17.302], [3.421, 8.995, 12.778], [5.677, 0.132, 15.598], [1.072, 4.445, 13.224], [7.393, 0.283, 19.545], [7.371, 1.109, 16.588], [6.729, 2.197, 11.759], [9.61, 10.459, 14.733], [6.001, 0.5, 13.527], [0.796, 8.394, 15.736], [0.422, 2.417, 16.139], [3.5, 6.033, 19.288], [8.614, 3.662, 15.381], [0.773, 8.245, 11.896], [5.305, 3.514, 13.889], [7.673, 7.133, 18.185]]}, "structure_after_r2SCAN": {"cell_angstrom": [10.5, 10.5, 29.0], "elements": "O O O O Si O O Si O Si O Si O O O O O Si Si O O Si Si Si O Si O O O Si O O O Si Si O O O Si O Si O O Si O Si O O Si O O O O O Si O O O O O O Si O Si Si O O O Si O O Si O O Hf O O O O O Hf O Hf Hf O O O Hf Hf O Hf Hf O O Hf Hf O O O O O O O O O Hf O O Hf Hf O O O O O O O Hf O O O Hf Hf Hf O Hf Hf O O O Hf O O O Hf O O O Hf O Hf O Hf O Eu Rb Eu Eu O O O Rb O O O O Rb O Rb Eu", "tags": "1110101011001110101010100111111101010000011100000000000110011100111100011122121222121121222221111111221212212122121121211121112222122112211121221111111111111111", "positions_angstrom": [[2.21, 6.017, 12.005], [7.709, 8.396, 9.461], [10.254, 2.859, 12.403], [5.884, 2.443, 5.453], [0.646, 1.977, 11.447], [0.564, 1.267, 5.368], [6.173, 4.096, 9.7], [8.22, 1.629, 8.253], [8.711, 6.061, 9.434], [4.761, 4.871, 10.004], [4.979, 0.571, 7.218], [3.121, 4.092, 7.636], [6.399, 9.498, 11.459], [0.587, 9.44, 9.569], [6.024, 4.859, 17.343], [8.508, 2.124, 5.213], [9.027, 9.499, 11.388], [9.2, 8.319, 5.83], [1.522, 8.25, 8.95], [8.0, 7.351, 5.224], [5.74, 0.785, 9.904], [5.835, 0.018, 8.471], [7.678, 8.649, 11.045], [1.862, 1.843, 8.73], [3.276, 1.653, 5.584], [4.448, 7.74, 9.011], [8.324, 2.31, 9.719], [3.481, 4.861, 9.004], [10.156, 5.848, 11.626], [0.996, 6.717, 11.278], [7.971, 4.447, 11.435], [1.024, 6.862, 9.643], [7.012, 6.582, 7.501], [8.641, 5.863, 11.053], [3.934, 6.487, 6.123], [3.049, 8.402, 9.546], [9.583, 1.3, 7.45], [5.411, 6.386, 5.428], [4.66, 1.943, 6.403], [0.157, 7.94, 5.181], [6.974, 6.236, 5.9], [0.64, 0.378, 11.843], [3.226, 1.906, 9.605], [7.279, 3.22, 10.587], [1.915, 0.639, 7.639], [9.534, 1.0, 5.846], [1.792, 3.168, 7.768], [2.84, 7.321, 5.264], [8.152, 7.243, 8.461], [7.395, 0.229, 8.065], [2.162, 9.77, 5.378], [4.149, 7.168, 7.564], [7.429, 4.682, 5.582], [3.195, 5.057, 6.348], [1.643, 8.293, 5.761], [4.349, 1.216, 11.908], [4.992, 6.539, 10.044], [9.048, 9.944, 5.579], [7.467, 2.858, 7.495], [7.816, 7.14, 11.707], [4.255, 3.892, 11.243], [5.945, 0.68, 11.702], [4.41, 3.12, 7.492], [1.981, 0.748, 5.993], [3.574, 2.386, 11.122], [0.63, 1.914, 9.794], [5.415, 8.977, 8.719], [2.123, 2.599, 11.794], [7.337, 3.072, 5.887], [9.196, 7.953, 7.433], [1.437, 8.235, 7.358], [0.123, 9.538, 11.124], [4.962, -0.378, 18.138], [0.733, 7.867, 19.644], [2.585, -0.256, 22.829], [0.832, 6.143, 23.253], [7.937, 4.906, 19.245], [2.588, 8.991, 21.245], [6.158, 7.812, 17.276], [6.086, 8.998, 21.241], [9.584, -0.254, 22.827], [6.085, 6.472, 21.442], [9.489, 8.814, 19.022], [6.085, -0.252, 22.826], [7.826, 7.612, 19.552], [2.544, -0.068, 14.372], [6.085, 1.222, 21.436], [0.776, 1.491, 17.633], [7.836, 7.585, 21.725], [7.836, 3.703, 23.198], [6.085, 4.998, 22.83], [0.836, 2.331, 21.727], [4.336, 3.702, 23.202], [9.506, 2.594, 17.642], [2.491, 9.08, 15.861], [0.489, 6.414, 16.071], [2.256, 5.614, 15.667], [2.633, 2.665, 17.463], [0.865, 2.562, 19.489], [4.552, 1.329, 15.858], [0.835, 3.701, 23.198], [9.586, 6.466, 21.432], [2.37, 0.203, 17.144], [7.838, 6.145, 23.252], [4.231, 8.291, 15.32], [7.836, 2.335, 21.724], [2.585, 6.464, 21.439], [-0.199, 5.481, 14.586], [4.334, 7.583, 21.729], [9.751, 4.077, 19.037], [7.835, 8.953, 23.2], [0.834, 8.95, 23.196], [9.847, 5.206, 17.373], [2.585, 1.214, 21.437], [2.498, 7.624, 17.398], [4.333, 7.691, 19.653], [4.333, 6.144, 23.257], [6.3, 3.733, 19.04], [9.586, 1.217, 21.438], [1.129, 5.196, 19.289], [4.346, 2.68, 19.536], [2.565, 3.801, 19.164], [4.334, 2.334, 21.727], [2.616, 1.692, 15.204], [6.21, 2.143, 17.795], [4.33, 1.387, 17.829], [2.585, 4.994, 22.83], [6.084, 3.75, 21.243], [4.334, 0.894, 23.253], [4.336, 8.952, 23.202], [8.057, 1.131, 17.957], [7.834, 0.895, 23.251], [9.583, 8.994, 21.242], [9.573, 7.821, 17.34], [6.026, 8.732, 19.038], [9.586, 3.744, 21.241], [0.835, 0.892, 23.256], [2.997, 3.242, 14.189], [2.464, 6.959, 19.2], [10.037, 0.085, 18.225], [9.585, 4.997, 22.824], [7.851, 2.461, 19.635], [0.836, 7.58, 21.724], [2.587, 3.743, 21.246], [4.271, 6.28, 16.578], [3.65, 8.707, 12.47], [5.864, -0.423, 15.33], [1.36, 4.462, 13.394], [7.667, -0.495, 18.988], [7.702, 0.48, 16.155], [6.765, 2.174, 11.711], [9.727, 10.121, 14.359], [6.167, 0.376, 13.369], [0.909, 8.197, 15.198], [0.673, 1.809, 15.688], [3.635, 5.349, 18.602], [8.889, 3.139, 14.863], [0.788, 8.25, 11.857], [5.626, 3.266, 13.978], [7.842, 6.344, 17.578]]}, "run_times": ["melt and quench of 2 cells with the learned potential PET-MAD, 64 runs (160 atoms): 1,997 to 6,272 s each on 4 vCPUs (AMD EPYC, Intel Xeon).", "r²SCAN relaxation in VASP, 124 runs (160 atoms): 859 to 5,820 s each on 16 vCPUs (AMD EPYC, Intel Xeon).", "HSE06 single point in VASP, 4 runs (160 atoms): 1,174 to 1,704 s each on 16 vCPUs (AMD EPYC).", "r²SCAN relaxation in VASP, with no result as it passed its time limit: 24,004 s on 16 vCPUs (AMD EPYC)."]}